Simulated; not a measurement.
{"film": "amorphous InGaZnO₄ of low density (4.75 g/cm³)", "defect": "an oxygen vacancy", "method": "Plane-wave PAW DFT in VASP 6.6.1, with the potentials In_d, Ga_d_GW, Zn, O and H, at 450 eV, in a periodic amorphous cell of about 72 metal atoms, made self-consistent at the one k-point (¼, ¼, ¼). Each run begins with a rough one in PBEsol, which in a charged cell gives a BRMIX warning, as it starts from neutral atoms. Every run is a single point at a structure that r²SCAN relaxed in our DFT code, in a cell that a learned potential had quenched. A defect's structure is a minimum from a search about one site. It needn't be the lowest there, nor its charge the stable one. The cell has one defect for about 100 O, and a uniform background cancels any charge. Its O are matched to the perfect film's by the least movement, which also names any vacant site, and a distance from the defect is from the nearest of that site and its H. r²SCAN and LAK are meta-GGAs, and HSE06 is a screened hybrid. A shift is a core electron's binding energy, as XPS sees it, less its element's mean in the perfect cell. An initial-state shift has no hole, and is that of the depth of r²SCAN's 1s level, for the metals too. A shift with the hole comes from the cost in total energy of taking an electron from one atom's O 1s, In 3d, Ga 2p or Zn 2p shell and out of the cell, while the valence electrons relax, without spin, and the atoms and the other core electrons are held. That cost less the 1s level's depth is set against its mean over eight O, or two atoms of that metal, drawn at random from the perfect cell, and the difference is added to the initial-state shift. A defect's cell is aligned with the perfect one on the levels of the half of the atoms that lie furthest from the defect. The atoms described are any hydroxyl's O, the nearest metal to any H on metal and, where electrons are trapped, the nearby metal or pair of metals whose spheres gain most s electrons in r²SCAN. Beside an H, those must also match the metals that hold the electrons in our DFT code. If that leaves no O or no metal, the most changed one is added, which is that within 4 Å whose 1s level the defect moves most, up or down. In, Ga and Zn count as bonded to O within 2.65, 2.35 and 2.5 Å, and to H within 2.45, 2.2 and 2.25, and H to O within 1.3.", "film's_making": "The film is modelled by 8 cubic, periodic and stoichiometric cells of 168 atoms, with no surface and no hydrogen of their own. A learned potential cooled each from a melt, at 10 K/ps from 1,900 to 700 K, in a swollen box that it then released, which left it less dense, with wider voids. r²SCAN relaxed the cells to zero pressure, though a cube keeps a shear stress of about 1 GPa, and aged them: it put a vacancy (neutral, and +2) or a proton at each O, or a hydride beside each metal atom, relaxed, undid that and relaxed again, and kept any form that was over 0.04 eV lower with no O–O or metal–metal bond. A wider search can still find lower ones. A sputtered or ALD film isn't made so, and its structure may differ.", "known_errors": "An initial-state shift can have the wrong sign beside a defect: in our first 450 or so defects, r²SCAN's hole added 0.4 to 1.0 eV at a hydroxyl, and took 0.3 to 1.0 eV from a metal with trapped electrons, 0.2 ± 0.1 from a hydride's metal and 0.1 ± 0.2 from an O beside a vacancy. Beside a charged defect that was alone, with no free carriers, the shifts would be roughly 0.2 eV higher for each positive charge and lower for each negative one, which can be 100% of them, and that isn't added. The few drawn atoms leave the zero of the shifts with a hole unsure by about 0.04 eV, or 8% of a shift of 0.5 eV. In five defects' cells, a cutoff of 600 eV or four k-points moved r²SCAN's shifts by at most 0.01 eV, or 2% of their mean size. Between gases, such shifts were within about 5% of those of PySCF with all electrons, though each metal had only two or three gases. No larger cell was tried, and no second code has repeated a film.", "lab_check": "Against hydroxyls' measured O 1s shifts in eight crystalline hydroxides and oxyhydroxides, r²SCAN's were 14% (0.16 eV) off on average, mostly too small, which passes our bar of 25%. LAK's and HSE06's were 12% off. In amorphous InGaZnO₄, ZnGa₂O₄ and ZnAl₂O₄, seven separations of O 1s from a metal's line, less the same in that metal's own oxide, were 92% (0.23 eV) off in r²SCAN, which misses that bar, though the sources themselves scatter by 0.1 to 0.3 eV. The shifts of metal–metal bonds in GaSe and InSe had the right sign and were 33% too small, but are too few for a test. No shift at a vacancy or a hydride was checked.", "series": "XPS shifts: oxygen vacancies in amorphous InGaZnO₄ of low density (4.75 g/cm³)", "cell": {"name": "cell 2, site 107", "atoms_with_no_defect": "In24 Ga24 Zn24 O96", "side_Å": 13.91, "film's_density_g/cm³": 4.75}, "charge": "+2", "metals_about_the_vacant_site_in_the_perfect_film": "InZn2", "atoms_within_4_Å_of_the_defect_or_described_below,_by_their_numbers_in_this_cell,_xyz_in_Å": "the vacant site: 0.00 0.00 0.00; In 7: -1.92 0.52 1.20; Zn 64: -0.58 -2.46 0.10; Zn 67: 1.83 1.05 -1.89; O 111: 0.39 -2.28 1.69; O 115: -2.12 -1.60 1.23; O 140: 2.47 -1.70 -0.20; O 112: -2.59 1.49 -0.41; O 84: 1.28 -0.61 -2.74; O 105: -0.94 0.14 3.02; Ga 29: 2.17 -1.79 1.60; O 150: 2.91 1.49 -0.50; O 151: -1.02 -2.78 -1.62; Ga 33: -0.96 -1.67 2.79; O 136: 2.96 -0.16 2.01; Ga 44: 2.53 -1.79 -2.02", "atoms": [{"line": "O 1s of atom 105", "is": "the most changed O within 4 Å", "neighbours_(and_how_many_O_each_metal_has)": "Ga at 1.82 Å (4 O), In at 2.10 Å (4 O), In at 2.23 Å (5 O)", "from_the_defect_Å": 3.16, "in_the_perfect_film": "Ga at 1.82 Å (4 O), In at 2.13 Å (5 O), In at 2.22 Å (5 O)", "moved_from_there_Å": 0.16, "initial-state_shift_in_r²SCAN_eV": 0.6, "of_which_the_change_from_the_perfect_film_eV": 1.1, "shift_with_the_hole_eV": {"r²SCAN": 0.48, "LAK": 0.46, "HSE06": 0.56}}, {"line": "Zn 2p of atom 64", "is": "the most changed metal within 4 Å", "neighbours": "O at 1.80, 1.88 and 2.09 Å; nearest metal Ga at 2.83 Å", "from_the_defect_Å": 2.53, "in_the_perfect_film": "O at 1.87, 1.94, 2.01 and 2.18 Å; nearest metal Ga at 2.84 Å", "moved_from_there_Å": 0.62, "initial-state_shift_in_r²SCAN_eV": 1.66, "of_which_the_change_from_the_perfect_film_eV": 1.79, "shift_with_the_hole_eV": {"r²SCAN": 1.62, "LAK": 1.61, "HSE06": 1.71}}], "other_atoms_within_4_Å": {"columns": "the atom (and its neighbours), its distance from the defect in Å, its initial-state shift in r²SCAN, and the change in that from the perfect film, in eV", "rows": ["In 7 (4 O, was 5 O) 2.32 0.92 1.38", "Zn 67 (3 O) 2.83 1.10 1.03", "O 111 (Ga2Zn) 2.87 1.10 1.05", "O 115 (InGaZn2) 2.92 1.06 1.08", "O 140 (InGa2) 3.01 0.02 0.19", "O 112 (In2Zn) 3.01 0.32 1.09", "O 84 (InGaZn) 3.09 0.31 0.41", "Ga 29 (4 O) 3.24 0.03 0.29", "O 150 (InZn2) 3.31 -0.35 0.40", "O 151 (InZn2) 3.37 0.60 0.65", "Ga 33 (4 O) 3.39 0.69 0.91", "O 136 (InGa2) 3.58 -0.20 0.16", "Ga 44 (4 O) 3.70 0.09 0.21"]}, "initial-state_shifts_in_r²SCAN_of_the_cell's_95_O": {"mean_change_from_the_perfect_film_of_the_9_within_4_Å_eV": 0.68, "greatest_eV": {"here": 1.26, "at_the_same_sites_in_the_perfect_film": 1.26}, "number_over_+0.8_eV": {"here": 6, "at_the_same_sites_in_the_perfect_film": 3}}, "rough_addition_to_the_shifts_beside_the_defect_if_it_were_alone,_with_no_background_or_free_carriers,_as_a_point_charge_in_the_film's_calculated_static_permittivity_eV": 0.59, "mean_seconds_for_one_hole_on_16_vCPUs,_with_the_last_two_starting_from_r²SCAN's_orbitals": {"the start in PBEsol": 316, "r²SCAN": 462, "LAK": 599, "HSE06": 2790}, "run_times": ["r²SCAN ground state, with core levels and field gradients, in VASP, 2 runs (167 to 168 atoms): 542 to 1,074 s each on 16 vCPUs (AMD EPYC, Intel Xeon).", "single points with a core hole in r²SCAN, then LAK, then HSE06, in VASP, 2 runs (167 atoms): 3,498 to 4,837 s each on 16 vCPUs (AMD EPYC, Intel Xeon).", "LAK ground state, with core levels and field gradients, in VASP (167 atoms): 1,057 s on 16 vCPUs (Intel Xeon).", "HSE06 ground state, with core levels and field gradients, in VASP (167 atoms): 2,665 s on 16 vCPUs (Intel Xeon)."]}